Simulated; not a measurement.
{"formula": "BaZnO2", "space_group": "Cmcm", "property": "large polarons", "method": {"name": "r²SCAN, by Fröhlich's model and Feynman's solution of it, from the band masses, the Born charges and the vibrations at Γ", "program": "dft", "known_error": "In our tests on six simple semiconductors and halides, the electrons' coupling lay within 20% of the value that follows from measurements in five (listed by Devreese, arXiv:cond-mat/0004497) and was half of it in CuCl (whose measured phonon we took from memory), and holes, edges of d or f bands and compounds of Pb, Bi or Po weren't tested."}, "notes": ["Masses are in electron masses, at the polar phonons' energy from each band edge, and α is the Fröhlich coupling. The model leaves out short-range forces, which can trap a carrier whatever its α.", "Here k is in the reciprocal vectors of the cell that is given.", "The remaining notes are on the crystal's structure and ground state.", "The gap in r²SCAN is typically 20 to 30% too narrow, by our tests."], "caution": "The crystal's structure or ground state is in some doubt; see the notes after the results.", "structure": {"cell": {"a": 3.478, "b": 11.986, "c": 5.945}, "sites": [["Ba", "4c", 0, 0.3728, 0.25], ["Zn", "4c", 0, 0.1073, 0.25], ["O", "4a", 0, 0, 0], ["O", "4c", 0, 0.691, 0.25]], "relaxed_in": "r²SCAN", "starting_structure": "a calculated one from the Alexandria database"}, "values": {"electron_frohlich_coupling": 1.86, "electron_polaron_binding_meV": 95, "electron_polaron_mass_m_e": 0.51, "hole_frohlich_coupling": null, "hole_polaron_binding_meV": null, "hole_polaron_mass_m_e": null, "mean_longitudinal_polar_phonon_meV": 50}, "ground_state": {"method": "r²SCAN", "program": "dft", "energy_above_hull_meV_per_atom": 6, "magnetic_order": "none"}, "notes_on_the_results": {"notes": ["ε∞ is 4.13 and ε₀ is 17.1, and 1/ε∞ − 1/ε₀, as a mean over directions, is 0.183. The longitudinal polar modes that screen most lie between 31 and 71 meV.", "Electrons, at Γ: the conductivity mass is 0.36, and α uses ⟨√m⟩² = 0.36. Summed over the polar modes, α is 1.86, and with a mean phonon of 50 meV the length √(ħ/2mω) is 14.7 Å. The polaron is bound by 94.7 meV, and its mass is 0.51.", "Holes, at Γ: the conductivity mass is 1.9, and α uses ⟨√m⟩² = 3.0. Summed over the polar modes, α is 5.14, and with a mean phonon of 51 meV the length √(ħ/2mω) is 5.0 Å. The polaron is bound by 285 meV, and its mass is 260. With the band's anisotropy, the coupling is taken to add to the polaron's mass as α = 10.42 would in a round band. By direction and band, the masses run from about 0.54 to 45 or more, so one mass stands for them only roughly. The polaron's mass is unsure, since at so strong a coupling it rises steeply with any error in α, and the carrier may trap itself. None of these numbers for the holes counts as a value, since in r²SCAN another valley at the zone-boundary point k = (0, 1, 0), or a flat stretch of the band, lies within 0.05 eV of their edge, and the model leaves that out.", "The remaining notes are on the crystal's structure and ground state.", "The crystal lies 6 meV per atom above another structure of this formula, a measured one (COD 1540010) in space group P3_121."]}, "run_times": {"this_property": ["r²SCAN DFPT Γ-point phonons, permittivity and Born charges with their ground state (8 atoms, 144 k-points, further k-points of its own for the field's response): 25 s on 16 vCPUs (AMD EPYC).", "r²SCAN single point with band energies, 3 runs (8 atoms, 80 k-points): from 6 s (bands at 11 k-points) to 10 s (bands at 56 k-points) on 4 vCPUs (AMD EPYC), summing to 22 s.", "Together these used 8.1 vCPU-minutes."]}}